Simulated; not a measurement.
{"formula": "Sr2MnNbO6", "space_group": "I4/mmm", "property": "band gap and magnetic moments under pressure", "method": {"name": "r²SCAN+U (U = 1.7 eV on Mn), from cells of slightly less and more volume with the shape and atoms relaxed, at 0 K", "program": "dft", "known_error": "In our tests of r²SCAN on nine mostly stiff crystals without moments, the gap's dE/d ln V was on average 1.0 eV from the measured one and its dE/dP 7 meV per GPa, though a soft crystal's error per GPa can be many times that, and those tests say nothing of a magnet's slopes."}, "notes": ["The remaining notes are on the crystal's structure and ground state.", "In our tests on oxides, the gap in r²SCAN with a U missed measured ones by 0.5 eV on average, and was about as often too wide as too narrow.", "r²SCAN+U can choose the wrong magnetic order, or give one to a crystal that really has none."], "caution": "Some of these results are doubtful; see the notes after them.", "values": {"gap_slope_with_pressure_meV_per_GPa": -16.7, "gap_slope_with_log_volume_eV": 2.65, "least_direct_gap_slope_with_log_volume_eV": 2.19, "log_moment_slope_with_log_volume": 0.22, "hydrostatic_bulk_modulus_GPa": 159}, "structure": {"cell": {"a": 5.506, "c": 8.3}, "sites": [["Sr", "4d", 0, 0.5, 0.25], ["Mn", "2a", 0, 0, 0], ["Nb", "2b", 0, 0, 0.5], ["O", "4e", 0, 0, 0.2636], ["O", "8h", 0.2458, 0.2458, 0]], "relaxed_in": "r²SCAN+U (U = 1.7 eV on Mn)", "starting_structure": "a calculated one from the Materials Project"}, "ground_state": {"method": "r²SCAN+U", "program": "dft", "energy_above_hull_meV_per_atom": 8, "band_gap_eV": 0.79, "magnetic_order": "antiferromagnetic"}, "notes_on_the_results": {"notes": ["With 2% less and more volume (steps of 0.02 in ln V), and the shape and atoms relaxed, in the same magnetic order, the pressure changes by +3.35 and −3.01 GPa, which is a bulk modulus of 159 GPa. Each 1% of volume changes a by 0.25% and c by 0.49%.", "The r²SCAN+U gap changes by −55 meV when squeezed and by +51 meV when stretched, so dE/d ln V is 2.65 eV and dE/dP is −16.7 meV per GPa.", "The least direct gap changes by −46 meV when squeezed and by +42 meV when stretched, so its dE/d ln V is 2.19 eV and its dE/dP is −13.8 meV per GPa.", "The integral of the spin density's size, which is 0.42 μB per atom, changes by −0.43% when squeezed and by +0.44% when stretched, so d ln m/d ln V is 0.22.", "Its elastic constants didn't settle whether the structure is mechanically stable, and these results are for it with its symmetry kept.", "The remaining notes are on the crystal's structure and ground state.", "The crystal lies 8 meV per atom above another structure of this formula, one from the Materials Project in space group P2_1/m."]}, "run_times": {"this_property": ["r²SCAN+U relaxation in a fixed cell, 8 runs (20 atoms, 150 k-points, spin-polarised): from 15 s to 51 s (both of those: 3 steps) on 16 vCPUs, summing to 4.5 min.", "r²SCAN+U single point with band energies, 3 runs (20 atoms, 150 k-points, spin-polarised): from 13 s (bands at 45 k-points) to 26 s (bands at 42 k-points) on 16 vCPUs, summing to 64 s.", "Together these used 89 vCPU-minutes."]}}